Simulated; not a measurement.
{"formula": "Hg2(AsO4)F", "space_group": "C2/c", "property": "point defect", "of": {"defect": "Co on Hg's site", "site_is_one_of": [["Hg", "8f", 0.0527, 0.2473, 0.4868], ["Hg", "8f", 0.1518, 0.3871, 0.8414]]}, "method": {"name": "HSE06 supercell at one k-point, with the atoms held where r²SCAN left them after a search in PBEsol, and corrected for its size", "program": "VASP 6.6.1, with our DFT code for the band gap and the permittivities, and pydefect 0.10.1 for the correction", "known_error": "Twelve levels of V to Ni in five semiconductors, none an oxide or halide, lay 0.2 eV too near the valence band on average and up to 0.75."}, "notes": ["Charges from +3 to −1 were calculated, in a supercell of 96 atoms whose images lie 11.8 Å apart. There, at one mean-value k-point, away from Γ, VASP relaxed 26 defect structures with PBEsol, and then, with r²SCAN, the best at each charge that the defect held. A relaxation stops, often at its first step in the second functional, once it is predicted to gain under 4 meV more in the first or 8 meV in the second, and that gain is counted. One that runs out of steps may have up to 50 meV left. The size correction (after Kumagai and Oba) uses a static permittivity of 10.7 to 15.9 by axis.", "The remaining notes are on the crystal's structure and ground state.", "The gap in r²SCAN is typically 20 to 30% too narrow, by our tests."], "caution": "Some of these results are doubtful; see the notes after them.", "structure": {"cell": {"a": 14.915, "b": 6.748, "c": 11.815, "beta": 124.04}, "sites": [["Hg", "8f", 0.0527, 0.2473, 0.4868], ["Hg", "8f", 0.1518, 0.3871, 0.8414], ["As", "8f", 0.1777, 0.1076, 0.3053], ["O", "8f", 0.0852, 0.0593, 0.1381], ["O", "8f", 0.1358, 0.2995, 0.3575], ["O", "8f", 0.1878, 0.0847, 0.904], ["O", "8f", 0.2034, 0.3414, 0.6752], ["F", "8f", 0.0124, 0.4147, 0.8913]], "relaxed_in": "r²SCAN", "starting_structure": "a guess, made by putting other elements into another crystal's structure, and relaxing or resizing it with learned potentials"}, "values": {"stable_charges": null, "transition_levels": null}, "ground_state": {"method": "r²SCAN", "program": "our DFT code", "energy_above_hull_meV_per_atom": 0, "magnetic_order": "none"}, "notes_on_the_results": {"notes": ["VASP then ran HSE06 on three of the defect's structures and on the perfect cell, with the atoms held. Those are the states that were stable in r²SCAN or might become so, with any other spin that lay lowest in PBEsol but that neither of the two could hold, and the hybrid hasn't tested any other charge. The valence-band top is the perfect cell's highest level, moved by r²SCAN's step from its k-point to the true top, and the gap of 2.2 eV is HSE06's by our DFT code. These values leave out spin–orbit coupling, which narrows the ground state's gap by 0.05 eV.", "Its levels in HSE06 aren't settled, since not every run finished soundly.", "Counting from the valence-band top, the study from r²SCAN's energies, in the same gap, has (+1/0) at 1.39 eV.", "These further numbers aren't settled. By HSE06's own states, at +1 and 0, (+1/0) lies 1.01 eV above the valence-band top."]}, "run_times": {"this_property": ["Our DFT code, r²SCAN single point (32 atoms, 24 k-points): 27 s on 4 vCPUs (Intel Xeon).", "Our DFT code, r²SCAN single point (32 atoms, 72 k-points): 18 s on 16 vCPUs (Intel Xeon).", "Our DFT code, HSE06 single point with band energies (32 atoms, 45 k-points, bands at 1 k-point): 8.7 min on 32 vCPUs (Intel Xeon).", "Our DFT code, r²SCAN single point with band energies (32 atoms, 45 k-points, bands at 4 k-points): 13 s on 16 vCPUs (AMD EPYC).", "Our DFT code, r²SCAN DFPT Γ-point phonons, permittivity and Born charges with their ground state (32 atoms, 60 k-points, further k-points of its own for the field's response): 14 min on 16 vCPUs (Intel Xeon).", "pydefect, finite-size charge corrections, 27 runs: 2 to 4 s each on 4 vCPUs, summing to 67 s.", "Its runs, timed or not, include those on the perfect crystal, and the semilocal search for the defect's structures."]}}